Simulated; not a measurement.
{"formula": "Sr6Co5O15", "space_group": "C2", "property": "surface energy and band edges", "of": {"face": "(1 0 0)", "termination": "O, with Co at 0.18 Å beneath it as cut"}, "method": {"name": "r²SCAN+U (U = 2.3 eV on Co) on a slab", "program": "dft"}, "notes": ["The cut breaks 18.3 Sr–O (2.51 to 2.92 Å) and 9.1 Co–O (1.89 to 1.93 Å) bonds per nm², for the two new faces together.", "In the slab, the orbitals that have a U started from the crystal's own filling. The free atoms were slightly shaken. The outer ions' other fillings weren't searched, and one may lie lower.", "The slab is bare and stoichiometric. A learned potential (PET-OMat) chose its cut and starting positions, from which r²SCAN+U relaxed it, with its middle held.", "The remaining notes are on the crystal's structure and ground state.", "In our tests on oxides, the gap in r²SCAN with a U missed measured ones by 0.5 eV on average, and was about as often too wide as too narrow.", "r²SCAN+U can choose the wrong magnetic order, or give one to a crystal that really has none.", "With a U, an order of the d orbitals can distort a crystal far more than it really does."], "caution": "Some of these results are doubtful; see the notes after them.", "structure": {"cell": {"a": 9.965, "b": 9.523, "c": 6.892, "beta": 93.07}, "sites": [["Sr", "2a", 0, 0, 0], ["Sr", "2b", 0, 0.8281, 0.5], ["Sr", "4c", 0.1531, 0.2977, 0.8125], ["Sr", "4c", 0.1815, 0.4617, 0.3575], ["Co", "2a", 0, 0.6371, 0], ["Co", "4c", 0.0984, 0.1423, 0.4008], ["Co", "4c", 0.2036, 0.6414, 0.7998], ["O", "2b", 0, 0.2971, 0.5], ["O", "4c", 0.0408, 0.5372, 0.78], ["O", "4c", 0.077, 0.064, 0.6544], ["O", "4c", 0.0819, 0.7832, 0.8515], ["O", "4c", 0.1231, 0.2301, 0.1557], ["O", "4c", 0.1891, 0.6048, 0.059], ["O", "4c", 0.193, 0.99, 0.2865], ["O", "4c", 0.2218, 0.7085, 0.5404]], "relaxed_in": "r²SCAN+U (U = 2.3 eV on Co)", "starting_structure": "a calculated one from the Materials Project", "slab": {"atoms": 78, "thickness_A": 14.9, "surface_cell": {"a": 6.89, "b": 9.52, "gamma": 90.0}}}, "values": {"surface_energy_J_per_m2": null, "ionisation_energy_eV": null, "electron_affinity_eV": null}, "ground_state": {"method": "r²SCAN+U", "program": "dft", "energy_above_hull_meV_per_atom": 0, "magnetic_order": "ferrimagnetic", "kind_of_order_is_decided_in_this_method": false}, "notes_on_the_results": {"notes": ["The slab, or the cell that it's set against, may not have kept the crystal's state of spins and orbitals. So its figures are unreliable, and none is given as a value.", "The remaining notes are on the crystal's structure and ground state.", "The crystal's relaxation began in space group R32 with 26 atoms in the primitive cell, and didn't keep that symmetry.", "The magnetic order is undecided, since the lowest states are too close to rank with confidence."], "on_the_method": {"known_error": "None applies, since it gives no value."}}, "run_times": {"this_property": ["The learned potential PET-OMat, first guess at the structure, which DFT may not use (26 atoms): 10 s on 4 vCPUs (Intel Xeon).", "The learned potential PET-OMat, screening and relaxations of candidate slabs, 4 runs: from 75 s (at most 96 atoms, 1 face) to 5.8 min (at most 200 atoms, 5 faces) on 16 vCPUs, summing to 13 min.", "r²SCAN+U relaxation in a fixed cell, 7 runs (spin-polarised): from 52 s (26 atoms, 36 k-points, 6 steps) to 8.0 min (78 atoms, 6 k-points, cell with vacuum, 10 steps) on 16 vCPUs (AMD EPYC), summing to 30 min.", "r²SCAN+U single point, 13 runs (spin-polarised): from 16 s (26 atoms, 36 k-points) to 5.5 min (78 atoms, 9 k-points, cell with vacuum) on 16 vCPUs (AMD EPYC), summing to 28 min.", "r²SCAN+U single point with band energies (78 atoms, 25 k-points, bands at 20 k-points, spin-polarised, cell with vacuum): 7.1 min on 16 vCPUs (AMD EPYC).", "r²SCAN+U single point with band energies (26 atoms, 3×3×3 k-mesh, bands at 1 k-point, spin-polarised): 42 s on 4 vCPUs (AMD EPYC).", "HSE06 single point with band energies (26 atoms, 3×3×3 k-mesh, bands at 3 k-points, spin-polarised): 20 min on 16 vCPUs (AMD EPYC).", "HSE06 single point, with its SCF unconverged, 2 runs (52 atoms, 9 k-points, spin-polarised, cell with vacuum): 8.2 to 21 min each on 16 vCPUs (AMD EPYC).", "r²SCAN+U single point, with its SCF unconverged (78 atoms, 9 k-points, spin-polarised, cell with vacuum): 30 min on 16 vCPUs (AMD EPYC).", "r²SCAN+U single point, unfinished (78 atoms, 9 k-points, spin-polarised, cell with vacuum): 7.5 h on 32 vCPUs (AMD EPYC).", "Together these used 282 vCPU-hours.", "These runs were for 5 cuts of its faces together."]}}